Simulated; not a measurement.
{"formula": "W2CoB2", "space_group": "Immm", "property": "surface energy and work function", "of": {"face": "(0 1 1)", "terminations": ["Co, with WB at 1.13 Å beneath it as cut", "WB, with WB at 1.56 Å beneath it as cut"]}, "method": {"name": "r²SCAN on a slab", "program": "dft", "known_error": "In our r²SCAN tests, work functions were 0.2 eV too low on average and up to 0.7 (37 faces of 16 crystals), and five elements' mean surface energies within 21% of measurement; compounds' are untested."}, "notes": ["The slab has no spin, so any moment that Co would take up at the face is left out.", "The surface stress is rough: in our test on one face of a metal, it went from 0.8 to 1.9 N/m with the mesh and the thickness.", "The cut breaks 30.1 W–Co (2.64 to 2.68 Å), 15.0 Co–B (2.07 Å), 15.0 W–B (2.50 Å) and 15.0 W–W (2.85 Å) bonds per nm², for the two new faces together.", "The slab's two sides differ, so its energy and stress are their means, and any pair of numbers is in the order of the terminations.", "The slab is bare and stoichiometric. A learned potential (PET-OMat) chose its cut and starting positions, from which r²SCAN relaxed it, with its middle held. A reconstruction may have been missed, and no other thickness was tried.", "The values leave out spin–orbit coupling."], "values": {"mean_surface_energy_J_per_m2": 3.95, "work_function_eV": [4.55, 4.13], "mean_tensile_surface_stress_averaged_over_directions_N_per_m": 4.2, "outer_atoms_move_out_from_slab_middle_A": [{"Co": -0.09}, {"W": -0.1, "B": -0.07}]}, "structure": {"cell": {"a": 3.167, "b": 4.54, "c": 7.067}, "sites": [["W", "4i", 0, 0, 0.2988], ["Co", "2b", 0, 0.5, 0.5], ["B", "4g", 0, 0.2931, 0]], "relaxed_in": "r²SCAN", "starting_structure": "a measured one from the Crystallography Open Database", "slab": {"atoms": 20, "thickness_A": 15.3, "surface_cell": {"a": 3.17, "b": 4.49, "gamma": 69.3}}}, "ground_state": {"method": "r²SCAN", "program": "dft", "energy_above_hull_meV_per_atom": 0, "magnetic_order": "none"}, "notes_on_the_results": {"notes": ["Another cut of this face gives 3.98 J/m²."]}, "run_times": {"this_property": ["The learned potential PET-OMat, first guess at the structure, which DFT may not use (5 atoms): 7 s on 4 vCPUs (Intel Xeon).", "The learned potential PET-OMat, screening and relaxations of candidate slabs, 3 runs (at most 112 atoms): from 38 s (1 face) to 2.0 min (12 faces) on 16 vCPUs (AMD EPYC), summing to 3.3 min.", "r²SCAN relaxation in a fixed cell, 5 runs (cell with vacuum): from 22 s (20 atoms, 96 k-points, 5 steps) to 54 s (20 atoms, 144 k-points, 6 steps) on 16 vCPUs (AMD EPYC), summing to 3.4 min.", "r²SCAN single point, 8 runs: from 20 s (5 atoms, 5,508 k-points) to 56 s (40 atoms, 117 k-points, cell with vacuum) on 16 vCPUs (AMD EPYC), summing to 5.3 min.", "r²SCAN single point, 2 runs (5 atoms): 41 s (4,030 k-points) and 41 s (4,104 k-points) on 4 vCPUs (AMD EPYC).", "Together these used 3.3 vCPU-hours.", "These runs were for 5 cuts of its faces together."]}}